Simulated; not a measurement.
{"step": "SiClF2* → SiF2* + Cl*", "face": "tetragonal MoSi₂(110)", "about": "Part of a network of reactions for the thermal atomic layer deposition of MoSi2 on itself. The slab was cut from the crystal at rev-vdW-DF2's lattice (a = 3.215, c = 7.867 Å), and is 6.8 Å thick, with its lowest 50% of atoms held and Mo and Si outermost. In rev-vdW-DF2 its surface energy is 8% above that of the lowest face that was tried, (112), at chemical potentials midway between those of the film's equilibria with its two neighbouring solids. In rev-vdW-DF2's tests of this slab with Cl, CO and an adatom, a finer k-mesh than the energies' moved an energy of adsorption by up to 0.005 eV (0.2%), a wider cell (where the site was the same) by 0.007 eV (0.3%), and more held layers by 0.04 eV (2.1%), where the percentages are of those energies' mean size. The film is taken to be this form of the crystal, though it may grow in another, or be amorphous.", "method": "Plane-wave PAW DFT in our DFT code. rev-vdW-DF2 made the structures and vibrations, from starts that learned potentials proposed, and r²SCAN+rVV10, optB88-vdW and RPBE are single points on those structures. optB88-vdW is close kin to rev-vdW-DF2, so their agreement shows little, and RPBE has no dispersion, so it binds large fragments too weakly. A star marks what is adsorbed. Each fragment is alone in its cell on a clean face, where a film that grows is crowded and rough. Energies are electronic, with no zero-point energy unless they say so. The slab is Mo28Si56, with its lowest 42 atoms held, in a cell of 1.25 nm² by 22.5 Å, with a dipole correction. Its k-mesh is 2×2 shifted for structures and 3×3 for energies, which are extrapolated from a Gaussian smearing of 0.2 eV. Each energy had a search for lower electronic states. rev-vdW-DF2's also tested for a magnet, and the other methods have spin only where it found one. Wavenumbers are with the slab held still, so by the reduced mass the stretch of a bond to one of its atoms is too low, by up to about half where that atom is much the lighter. Reactants and products are each at their lowest found, and apart, from runs that aren't among those timed here. Atoms count as bonded within 1.22 times the sum of their covalent radii plus 0.1 Å, and hollows of different stacking aren't told apart.", "search": "The learned potential PET-MAD began 18 scans and 40 guesses with the bonds half made, and refined the lowest, which it also tried at 24 other places. Another learned potential climbed from 32 copies of the lowest tops. DFT tried 1 of the lowest paths, and a lower one may exist. Moves between sites and conformers are taken to be faster than the step. One calculator jumped between all these structures, which is the likely cause of any warning on its trajectory's energy.", "known_errors": ["Against 15 barriers of small molecules on Ru, Rh, Ir and NiAl, derived from measurements (three are those of functionals that match molecular beams, one of them RPBE), the mean absolute error was 0.41 eV (46% of the mean size) in rev-vdW-DF2, 0.50 (55%) in r²SCAN+rVV10, 0.35 (39%) in optB88-vdW and 0.16 (18%) in RPBE. On average rev-vdW-DF2 put the 7 from the gas 0.56 eV (77%) too low, the 5 splittings on the surface 0.29 eV (31%) too low and the 3 recombinations 0.28 eV (22%) too high. In rev-vdW-DF2, 29 differences between them of over 0.2 eV (0.87 on average) were 58% off, and 86% had the right sign. So rev-vdW-DF2 missed our pass mark (0.2 eV and 25%, with differences under 50% off and 85% right in sign). RPBE met it. Trends between faces are barely tested. No measured case had a halogen, a precursor or a large ligand, or was on Mo or a silicide.", "A random 162 steps were searched again on PET-MAD alone, about three times as hard and from another seed. In rev-vdW-DF2 its top was over 0.1 eV lower (about 14% of a typical barrier) in 24, and that much higher in 11. Only 10 of the lower ones were converged saddles that lead to the products, and those were at most 0.5 eV lower.", "As a test of the program alone, VASP made r²SCAN+rVV10 single points on the same structures for 1099 steps of smaller fragments without spin. Its barriers differed from our DFT code's by a mean 0.004 eV (0.6% of their mean size), and by at most 0.03."], "outcome": "The top is a saddle that was converged on DFT's forces, with a negative curvature along its mode. DFT relaxations from its two sides gave the structures before and after it. Those could stop at 0.05 eV/Å, so either may be a shelf and no true minimum.", "top_above_the_reactants_eV": {"rev-vdW-DF2": 0.05, "r²SCAN+rVV10": 0.09, "optB88-vdW": 0.04, "RPBE": 0.06, "range": "0.05 eV, of values near zero (0.05 eV without RPBE)"}, "reaction_energy_eV": {"rev-vdW-DF2": 0.03, "r²SCAN+rVV10": 0.08, "optB88-vdW": 0.03, "RPBE": -0.04, "range": "0.12 eV, of values near zero (0.05 eV without RPBE)", "signs": "differ, but only by RPBE's"}, "rates": {"about": "By transition-state theory, at kT/h over the highest in free energy of the top and the two sides, with no tunnelling, diffusion or count of equivalent paths. Where two fragments meet, a constant is per site, and is to be multiplied by both coverages. The adsorbate's atoms vibrate harmonically on a rigid slab, with imaginary modes and those under 50 cm⁻¹ raised to that, which understates the entropy of what is loosely bound.", "°C": [200, 300, 400], "forward": {"rev-vdW-DF2_zero_point_change_to_the_top_eV": -0.01, "rev-vdW-DF2_prefactor_over_the_top_at_300_°C_per_s": "7.2e+12", "log10_rate_constant_per_s": {"rev-vdW-DF2": [12.5, 12.5, 12.6], "r²SCAN+rVV10": [12.0, 12.2, 12.3], "optB88-vdW": [12.5, 12.6, 12.6], "RPBE": [12.3, 12.4, 12.5], "range": [0.5, 0.4, 0.3], "range_without_RPBE": [0.5, 0.4, 0.3]}}, "backward": {"rev-vdW-DF2_zero_point_change_to_the_top_eV": -0.01, "rev-vdW-DF2_prefactor_over_the_top_at_300_°C_per_s": "1.4e+12", "log10_rate_constant_per_s": {"rev-vdW-DF2": [12.0, 12.1, 12.1], "r²SCAN+rVV10": [12.1, 12.1, 12.1], "optB88-vdW": [12.0, 12.1, 12.1], "RPBE": [11.2, 11.3, 11.5], "range": [0.9, 0.8, 0.6], "range_without_RPBE": [0.1, 0.0, 0.0]}}}, "in_rev-vdW-DF2": {"apart": {"SiClF2*": "Si to 1 Mo; Cl to 1 Mo", "Cl*": "Cl to 1 Mo", "SiF2*": "Si to 1 Mo"}, "along_the_path": {"before": {"eV_against_the_top_on_the_structures_mesh": -0.05, "parting_Si2–Cl4_Å": 2.42, "bonded": "Si to 1 Mo; Cl to 1 Mo"}, "top": {"eV_against_the_top_on_the_structures_mesh": 0.0, "parting_Si2–Cl4_Å": 3.02, "bonded": "Si to 1 Mo; Cl to 1 Mo"}, "after": {"eV_against_the_top_on_the_structures_mesh": -0.03, "parting_Si2–Cl4_Å": 3.78, "bonded": "Si to 1 Mo; Cl to 1 Mo"}}, "at_the_top": {"bonds_to_the_slab_Å": {"Si2–Mo(s)": [2.41], "Cl4–Mo(s)": [2.48]}, "own_bonds_Å": {"F1–Si2": 1.61, "Si2–F3": 1.61}, "bader_charge_e": -0.61, "bader_charges_e": {"F1": -0.86, "Si2": 1.69, "F3": -0.86, "Cl4": -0.59}, "work_function_eV": {"clean": 4.45, "with_it": 5.14}, "d_band_centre_of_the_bonded_atoms_when_clean_eV": -0.11, "largest_move_of_a_slab_atom_Å": 0.14, "wavenumbers_cm-1": "52i 41 55 63 107 174 185 196 256 357 819 854", "structure_Å": "F1 0.00 0.00 3.25; Si2 -1.21 0.34 2.25; F3 -2.46 0.46 3.25; Cl4 -1.78 -2.62 2.34; Mo(s) -1.10 0.99 -0.07; Mo(s) -1.94 -3.36 -0.02"}}, "run_times": ["a search for a fragment's poses with the learned potential PET-MAD (88 atoms): 738 s on 16 vCPUs (Intel Xeon).", "a search for a step's saddles with the learned potential PET-MAD (88 atoms): 795 s on 16 vCPUs (Intel Xeon).", "rev-vdW-DF2 search for a saddle and its ends in our DFT code, with the learned potential PET-MAD choosing the steps (88 atoms): 293 s on 16 vCPUs (AMD EPYC).", "rev-vdW-DF2 relaxation of a slab in our DFT code (84 atoms): 23 s on 16 vCPUs (AMD EPYC).", "rev-vdW-DF2 single point on a slab in our DFT code, with a search for lower electronic states, 3 runs (84 to 88 atoms): 35 to 324 s each on 16 vCPUs (AMD EPYC, Intel Xeon).", "r²SCAN+rVV10 single point on a slab in our DFT code, with a search for lower electronic states, 2 runs (84 to 88 atoms): 134 to 251 s each on 16 vCPUs (Intel Xeon).", "optB88-vdW single point on a slab in our DFT code, with a search for lower electronic states, 2 runs (84 to 88 atoms): 63 to 65 s each on 16 vCPUs (AMD EPYC, Intel Xeon).", "RPBE single point on a slab in our DFT code, with a search for lower electronic states, 2 runs (84 to 88 atoms): 39 to 101 s each on 16 vCPUs (AMD EPYC, Intel Xeon).", "searches for saddles and their ends with a learned potential, and not DFT (88 atoms): 25 s on one shared H100.", "rev-vdW-DF2 force constants of an adsorbate by finite differences in our DFT code (88 atoms): 526 s on 16 vCPUs (Intel Xeon)."]}